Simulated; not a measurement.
{"formula": "Hf2Co12P7", "space_group": "P-6", "property": "surface energy and work function", "of": {"face": "(0 0 0 1)", "terminations": ["HfCo6P4, with HfCo6P3 at 1.76 Å beneath it as cut", "HfCo6P3, with HfCo6P4 at 1.76 Å beneath it as cut"]}, "method": {"name": "r²SCAN on a slab", "program": "dft", "known_error": "In our r²SCAN tests on four faces of Fe and Ni, work functions were 0.25 to 1.0 eV too low, and Fe's mean surface energy matched measurement; other magnets' are untested."}, "notes": ["The slab was started in the crystal's magnetic order, and no other was tried at the face.", "The surface stress is rough: in our test on one face of a metal, it went from 0.8 to 1.9 N/m with the mesh and the thickness.", "The moments are sizes, for each element's outermost atoms, however deep those lie. Each is within a sphere whose radius is about 0.4 of its atom's shortest bond, so a change in that bond at the face changes the value by that alone.", "The slab's two sides differ, so its energy and stress are their means, and any pair of numbers is in the order of the terminations.", "The slab is bare and stoichiometric. A learned potential (PET-OMat) chose its cut and starting positions, from which r²SCAN relaxed it, with its middle held. A reconstruction may have been missed, and no other thickness was tried.", "The values leave out spin–orbit coupling.", "The remaining notes are on the crystal's structure and ground state.", "r²SCAN can give a metal moments that are too large, or that the real one lacks, and can choose the wrong order."], "structure": {"cell": {"a": 8.827, "c": 3.527}, "sites": [["Hf", "1a", 0, 0, 0], ["Hf", "1d", "1/3", "2/3", 0.5], ["Co", "3j", 0.1039, 0.3968, 0], ["Co", "3j", 0.3915, 0.2137, 0], ["Co", "3k", 0.0508, 0.7712, 0.5], ["Co", "3k", 0.5338, 0.099, 0.5], ["P", "1e", "2/3", "1/3", 0], ["P", "3j", 0.0785, 0.6278, 0], ["P", "3k", 0.2576, 0.0421, 0.5]], "relaxed_in": "r²SCAN", "starting_structure": "a calculated one from the Materials Cloud three-dimensional crystals database, as copied in the data set Massive Atomic Diversity", "slab": {"atoms": 63, "thickness_A": 10.6, "surface_cell": {"a": 8.83, "b": 8.83, "gamma": 120.0}}}, "values": {"mean_surface_energy_J_per_m2": 2.41, "work_function_eV": [4.71, 4.49], "mean_tensile_surface_stress_averaged_over_directions_N_per_m": 2.0, "outer_atoms_move_out_from_slab_middle_A": [{"Hf": -0.17, "Co": -0.02, "P": {"least": -0.22, "greatest": 0.06}}, {"Hf": -0.18, "Co": {"least": -0.15, "greatest": 0.03}, "P": 0.08}], "moment_within_spheres_of_topmost_atoms_μB": [{"Co": 1.15}, {"Co": {"least": 1.21, "greatest": 1.63}}], "their_moment_within_spheres_in_the_crystal_μB": [{"Co": 0.49}, {"Co": {"least": 0.43, "greatest": 1.24}}]}, "ground_state": {"method": "r²SCAN", "program": "dft", "energy_above_hull_meV_per_atom": 0, "magnetic_order": "ferromagnetic"}, "notes_on_the_results": {"notes": ["The cut breaks 22.2 Co–Co (2.52 to 2.65 Å), 22.2 Co–P (2.24 to 2.52 Å), 8.9 Hf–Co (2.84 to 2.88 Å), 8.9 Hf–P (2.74 to 2.75 Å) and 3.0 Hf–Hf (3.53 Å) bonds per nm², for the two new faces together."]}, "run_times": {"this_property": ["The learned potential PET-OMat, first guess at the structure, which DFT may not use (21 atoms): 11 s on 4 vCPUs (AMD EPYC).", "The learned potential PET-OMat, screening and relaxations of candidate slabs, 3 runs (at most 96 atoms): from 44 s (1 face) to 2.5 min (8 faces) on 16 vCPUs, summing to 4.0 min.", "r²SCAN relaxation in a fixed cell, 4 runs (spin-polarised, cell with vacuum): from 3.3 min (42 atoms, 55 k-points, 6 steps) to 11 min (63 atoms, 33 k-points, 9 steps) on 16 vCPUs (AMD EPYC), summing to 28 min.", "r²SCAN single point, 7 runs (spin-polarised): from 56 s (21 atoms, 931 k-points) to 8.8 min (63 atoms, 64 k-points, cell with vacuum) on 16 vCPUs (AMD EPYC), summing to 31 min.", "Together these used 17 vCPU-hours.", "These runs were for 4 cuts of its faces together."]}}